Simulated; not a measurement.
{"formula": "Bi3B5O12", "space_group": "Pnma", "property": "point defect", "of": {"defect": "Be on B's site", "site": ["B", "4c", 0.4352, 0.25, 0.6109]}, "method": {"name": "r²SCAN+rVV10 supercell at one k-point, searched from several starting structures in PBEsol, corrected for its size, and set against HSE06's band edges", "program": "VASP 6.6.1, with our DFT code for the band edges and the permittivity, and pydefect 0.10.1 for the correction", "known_error": "Twenty-four acceptors' levels were 0.26 eV from measured ones on average, and mostly too deep, and localised holes were up to 0.8 eV too deep; formation energies were 0.5 eV off for Schottky and Frenkel pairs, nearly all in halides, and a like calculation of neutral oxygen vacancies was 0.8 eV off."}, "notes": ["Only the nearest neighbours are listed, so longer bonds may be left out. In such a compound of Bi, HSE06's gap may be too wide as well as too narrow, and the levels' depths err with it. The edges' error also passes into the formation energies of charged states, and of those with a shallow or localised carrier.", "The remaining notes are on the crystal's structure and ground state.", "Without spin–orbit coupling, a wide gap in r²SCAN+rVV10 of an oxide of Bi is typically within about 10% of the measured edge of absorption.", "With spin–orbit coupling a gap in r²SCAN+rVV10 is usually too narrow, so it needn't be nearer the real one than the gap without."], "caution": "Some of these results are doubtful; see the notes after them.", "values": {"host_band_gap_eV": 4.7, "stable_charges": [0, -1], "further_charges_may_be_stable": true, "transition_levels": [{"charges": "0/-1", "above_valence_band_eV": 1.31, "below_conduction_band_eV": 3.39, "kind": "hole localised at the defect"}], "formation_energy_with_fermi_level_at_valence_band_top_eV": {"0": 0.98, "-1": 2.29}, "formation_energy_with_fermi_level_in_mid_gap_eV": -0.06, "growth_for_these_energies": {"favours_the_defect": "most", "chemical_potentials_from_elements_at_0_K_eV": {"Be": -4.95, "B": -5.08}, "in_equilibrium_with": ["the phases into which the crystal would decompose, in its place", "O₂ gas at 1000 K and 1 bar", "solid BiB₃O₆ from the Materials Project", "solid Bi₄B₆O₁₅ from the Materials Project", "solid BeO from the Materials Project"]}, "unpaired_electrons": {"0": 1, "-1": 0}, "capture_of_a_carrier": {"charge_before": 0, "captures": "electron", "zero_phonon_line_eV": 3.39, "relaxation_energy_eV": 0.97, "mean_phonon_energy_meV": 95, "huang_rhys_factor": null, "classical_barrier_to_nonradiative_capture_eV": 1.5, "emission_peak_if_radiative_eV": 2.42, "emission_width_at_300_K_eV": 0.74}}, "structure": {"cell": {"a": 6.524, "b": 7.714, "c": 18.446}, "sites": [["Bi", "4c", 0.0374, 0.25, 0.1857], ["Bi", "8d", 0.0136, 0.5149, 0.5968], ["B", "4c", 0.2043, 0.25, 0.9888], ["B", "4c", 0.3315, 0.25, 0.4812], ["B", "4c", 0.4352, 0.25, 0.6109], ["B", "8d", 0.1285, 0.5954, 0.2313], ["O", "4c", 0.0291, 0.25, 0.0405], ["O", "4c", 0.1378, 0.25, 0.9141], ["O", "4c", 0.1849, 0.25, 0.4265], ["O", "4c", 0.276, 0.25, 0.5532], ["O", "4c", 0.3399, 0.25, 0.1476], ["O", "4c", 0.3789, 0.25, 0.7692], ["O", "8d", 0.1126, 0.5932, 0.1569], ["O", "8d", 0.1488, 0.057, 0.2666], ["O", "8d", 0.1739, 0.5914, 0.5011]], "relaxed_in": "r²SCAN+rVV10", "starting_structure": "a calculated one from the Materials Project"}, "ground_state": {"method": "r²SCAN+rVV10", "program": "our DFT code", "energy_above_hull_meV_per_atom": 16, "magnetic_order": "none"}, "notes_on_the_results": {"notes": ["Charges from +1 to −1 were calculated, in a supercell of 160 atoms whose images lie 10.1 Å apart. There, at one mean-value k-point, away from Γ, VASP relaxed eleven defect structures with PBEsol, and then, with r²SCAN+rVV10, the best at each charge that the defect held. A relaxation stops, often at its first step in the second functional, once it is predicted to gain under 4 meV more in the first or 8 meV in the second, and that gain is counted. One that runs out of steps may have up to 50 meV left. The size correction (after Kumagai and Oba) uses a static permittivity of 9.3 to 16.3 by axis. Of three sites it is on the one that is lowest at a charge of −1, by 0.25 and 0.68 eV in PBEsol. Its other charges were started only there, and on another site its levels may differ. Of the four sites that B has, only three were calculated.", "Aligned by the mean electrostatic potential, HSE06's valence-band top lies 0.57 eV below r²SCAN+rVV10's, and its conduction-band bottom 0.31 eV above r²SCAN+rVV10's, whose gap is 3.82 eV with the supercell's settings. These values leave out spin–orbit coupling, which narrows the ground state's gap by 0.42 eV. Unless it is said below, a deep level stays put while those edges move, so its depth changes by that edge's shift.", "At the level (0/−1) the hole is localised on a single O (one with 1 B and 1 Be neighbours). Its energy is taken from the orbital that it empties, in the distorted cell with that orbital filled, since r²SCAN would spread it out, and moves with the valence-band top from r²SCAN to HSE06. It isn't known whether the defect can turn positive, since no starting structure put a second hole into the first one's distortion.", "At a charge of −1, it has 4 O at 1.54 to 1.66 Å, where B had 4 O at 1.40 to 1.51 Å. At a charge of 0 the defect has the localised hole. 77% of its orbital is on one O. The O's bond to B, of 1.40 Å, lengthens by 0.08 Å, and its bond to Be, of 1.54 Å, lengthens by 0.07 Å.", "These energies put the crystal 16 meV per atom above its competing phases of other formulas, which is within the functional's error, so it is taken as level with them, which narrows the chemical potentials' range or fixes them.", "At a charge of 0 the defect can capture an electron from the conduction-band bottom, which frees 3.39 eV. The atoms then move, by 3.8 amu^½ Å in mass-weighted distance, and give 0.97 eV to phonons, so the emission peaks at 2.42 eV. Of that relaxation, 0.23 eV is the correction for the cell's size, mostly for the ions' polarisation beyond it. The motion and its forces are only those within the cell. By the forces that set off that motion, the phonons' mean energy is 95 meV, and so the Huang–Rhys factor is 10. That makes the band 0.72 eV wide at half its height in the cold, and 0.74 eV at 300 K. The two states' parabolas cross 1.5 eV up, which is the classical barrier to capture without light. Any error in HSE06's gap passes into these energies. Stiff modes rule the phonons' mean energy, and far softer ones the atoms' motion, so that Huang–Rhys factor can't be trusted. The electron is taken from its band's edge, though by this method it first traps itself in this crystal, by 0.66 eV, which would lower the zero-phonon line by as much. In our tests in GaN, this method's emission peaks were 0.15 to 0.9 eV too low.", "By this method a hole also traps itself in the perfect crystal, by 0.62 eV, so no more than the rest of its depth binds it to the defect.", "With the Fermi level at the valence-band top, the formation energy is 2.06 eV at a charge of +1. By these runs that charge is never stable, and in a larger cell the defect may not keep it.", "O₂ is taken as no richer than at 1000 K and 1 bar, and all else is at 0 K. With the Fermi level less than 2.41 eV below the conduction-band bottom its energy is below zero, so it would form until it had pushed the Fermi level back.", "The remaining notes are on the crystal's structure and ground state.", "The ground state's band edges weren't searched for again with spin–orbit coupling, so its gap with that may be too wide."]}, "run_times": {"this_property": ["Our DFT code, r²SCAN single point, 2 runs (80 atoms): 17 s (12 k-points) and 36 s (48 k-points) on 16 vCPUs (AMD EPYC).", "Our DFT code, r²SCAN single point with band energies, 3 runs (80 atoms, 12 k-points): from 23 s (bands at 7 k-points) to 51 s (bands at 22 k-points) on 16 vCPUs, summing to 1.7 min.", "Our DFT code, HSE06 single point with band energies (80 atoms, 9 k-points, bands at 5 k-points): 8.7 min on 32 vCPUs (AMD EPYC).", "Our DFT code, r²SCAN single point with band energies (80 atoms, 30 k-points, bands at 4 k-points): 28 s on 16 vCPUs (Intel Xeon Platinum 8375C).", "Our DFT code, r²SCAN DFPT Γ-point phonons, permittivity and Born charges with their ground state (80 atoms, 12 k-points, further k-points of its own for the field's response): 4.8 min on 16 vCPUs (AMD EPYC).", "pydefect, finite-size charge corrections, 17 runs: 2 to 13 s each on 4 vCPUs, summing to 72 s.", "Its runs, timed or not, include those on the perfect crystal, and any on an element, but not those behind its hull of competing phases."]}}